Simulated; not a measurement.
{"formula": "SrFeCmRuO6", "space_group": "Pc", "property": "magnetic ground state among collinear orders", "method": {"name": "r²SCAN+U (U = 2.5 eV on Fe)", "program": "dft", "known_error": "On oxides and halides with a U in our tests, it told rightly whether a magnet has a net moment or is an antiferromagnet in 158 of 184, missed measured ordered moments by 0.3 μB on average, and gave an order to 10 of 11 that really have none."}, "notes": ["The moments are spins alone, and a site's is that within a sphere whose radius is about 0.4 of its atom's shortest bond. That holds only a third to three quarters of a 4d or 5d ion's spin.", "A label such as O1 counts that element's sites, in the structure's order.", "The values with spin–orbit coupling rest on a further run, with no atom moved and the spins started along c. All the others leave it out.", "Nearly all the compounds of Cm from which the hull is built are copies of like elements' compounds, so a missing competing phase is likelier than usual.", "The fillings of the 5f orbitals in these states weren't compared, so some of the difference between them may not be a coupling of the spins.", "The magnetic orders were compared without spin–orbit coupling, which is strong on Ru, and can change which is lowest."], "caution": "Some of these results are doubtful; see the notes after them.", "values": {"magnetic_order": "antiferromagnetic", "kind_of_order_is_decided_in_this_method": true, "net_moment_μB_per_formula_unit": 0.0, "site_moments_μB": {"Fe": [3.9, -3.9], "Cm": [6.38, -6.38], "Ru": [1.12, -1.12], "O1": [0.13, -0.13], "O2": [0.14, -0.14], "O3": [0.05, -0.05], "O4": [0.12, -0.12], "O5": [0.06, -0.06], "O6": [0.2, -0.2]}, "with_spin_orbit": {"sizes_of_spin_moments_μB": {"Fe": 3.9, "Cm": 6.19, "Ru": 1.11, "O": {"from": 0.05, "to": 0.2}}}, "without_it_on_the_same_k_points": {"sizes_of_spin_moments_μB": {"Fe": 3.9, "Cm": 6.38, "Ru": 1.12, "O": {"from": 0.05, "to": 0.2}}}, "list_of_orders": [{"order": "Cm opposed to Fe and Ru (spins opposed in all of the Cm–Ru pairs at 3.19 Å, all at 3.32 Å, all of the Cm–Fe pairs at 3.34 Å, all at 3.63 Å, none of the Fe–Ru pairs at 3.90 Å, none at 3.96 Å and none of the Cm–Cm pairs at 5.26 Å)", "energy_meV_per_magnetic_atom": -22}, {"order": "the ground state's order (spins opposed in all of the Cm–Ru pairs at 3.19 Å, all at 3.32 Å, all of the Cm–Fe pairs at 3.34 Å, none at 3.63 Å, half of the Fe–Ru pairs at 3.90 Å, none at 3.96 Å and none of the Cm–Cm pairs at 5.26 Å)", "energy_meV_per_magnetic_atom": -20}, {"order": "spins opposed in all of the Cm–Ru pairs at 3.19 Å, all at 3.32 Å, none of the Cm–Fe pairs at 3.34 Å, all at 3.63 Å, half of the Fe–Ru pairs at 3.90 Å, half at 3.96 Å and none of the Cm–Cm pairs at 5.26 Å", "energy_meV_per_magnetic_atom": -14.0}, {"order": "Fe and Cm opposed to Ru (spins opposed in all of the Cm–Ru pairs at 3.19 Å, all at 3.32 Å, none of the Cm–Fe pairs at 3.34 Å, none at 3.63 Å, all of the Fe–Ru pairs at 3.90 Å, all at 3.96 Å and none of the Cm–Cm pairs at 5.26 Å)", "energy_meV_per_magnetic_atom": -2.4}, {"order": "spins opposed in half of the Cm–Ru pairs at 3.19 Å, half at 3.32 Å, half of the Cm–Fe pairs at 3.34 Å, half at 3.63 Å, all of the Fe–Ru pairs at 3.90 Å, all at 3.96 Å and all of the Cm–Cm pairs at 5.26 Å", "energy_meV_per_magnetic_atom": -0.6}, {"order": "parallel spins", "energy_meV_per_magnetic_atom": 0}, {"order": "Cm and Ru opposed to Fe (spins opposed in none of the Cm–Ru pairs at 3.19 Å, none at 3.32 Å, all of the Cm–Fe pairs at 3.34 Å, all at 3.63 Å, all of the Fe–Ru pairs at 3.90 Å, all at 3.96 Å and none of the Cm–Cm pairs at 5.26 Å)", "energy_meV_per_magnetic_atom": 1.3}]}, "structure": {"cell": {"a": 5.469, "b": 5.601, "c": 9.545, "beta": 124.59}, "sites": [["Sr", "2a", 0, 0.2151, 0], ["Fe", "2a", 0.2595, 0.2418, 0.7507], ["Cm", "2a", 0.5178, 0.3073, 0.5014], ["Ru", "2a", 0.7577, 0.2451, 0.2511], ["O", "2a", 0.0986, 0.2356, 0.5031], ["O", "2a", 0.4441, 0.2715, 1.0008], ["O", "2a", 0.5079, 0.0528, 0.2957], ["O", "2a", 0.574, 0.4687, 0.7896], ["O", "2a", 0.9113, 0.0527, 0.7059], ["O", "2a", 0.9994, 0.462, 0.2186]], "relaxed_in": "r²SCAN+U (U = 2.5 eV on Fe)", "starting_structure": "a guess, made by putting other elements into another crystal's structure, with its cell estimated from like compounds, by learned potentials and a fit to DFT's volumes"}, "ground_state": {"method": "r²SCAN+U", "program": "dft", "energy_above_hull_meV_per_atom": 20}, "notes_on_the_results": {"notes": ["By their coarse meshes of k-points, the list's energies can be several meV off.", "Spins are opposed in all of the Cm–Ru pairs at 3.18 Å and in all of the Cm–Fe pairs at 3.20 Å. The pairs that O bridges at over 140° are Fe–O–Ru at 3.85 Å (150°) and 3.87 Å (148°), all opposed; Fe–O–Ru at 3.93 to 3.98 Å (152 to 160°), all parallel; and Cm–O–Cm at 5.24 Å (165°) and 5.26 Å (165°), all parallel.", "This is the lowest state found from 41 collinear starts. The list's distances and energies, per Fe or Cm or Ru atom, are from rougher runs with fewer k-points, on the structure relaxed from parallel spins. With the two compared states relaxed and with the full k-points, this state lies 34 meV per Fe or Cm or Ru atom below parallel spins. The order that is lowest in the list has no final run to set against this one, so the pattern of the opposed spins is in doubt. The list leaves out further states, from −12.7 up. In the list, the states at −22 and 0 are metals.", "The electrons with a U may settle in several states, and this is the lowest that a search found in this cell.", "The ground state's band edges weren't searched for again with spin–orbit coupling, so its gap with that may be too wide.", "The crystal has moments on Ru, which has no U, and in our tests on such compounds the gap in r²SCAN+U was typically a third of HSE06's."]}}